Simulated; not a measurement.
{"formula": "Ag2WO2F4", "space_group": "Pbcn", "property": "relaxed structure and formation energy", "method": {"name": "r²SCAN", "program": "dft", "known_error": "On oxides and halides in our tests, it missed measured formation enthalpies by 0.07 eV per atom and volumes by 1% on average. Its competing phases and elements may have used any of our builds. Put on one zero, their energies agreed within 0.13 meV per atom in nine of ten, but about one magnetic run in fifty ended in another state."}, "notes": ["A learned potential took the relaxation's first steps, and DFT finished it. No distortion of lower symmetry was looked for, except any that an order of spins or orbitals brings, so the crystal may be unstable against one.", "The values with spin–orbit coupling rest on a further run, with no atom moved. All the others leave it out.", "The hull is built from a list of measured and predicted phases of these elements, in the same method. Most of those were relaxed by a learned potential and then loosely by DFT, which in a few left the potential's cell as it was.", "In our tests the cohesive energies of 22 transition metals missed by 0.4 eV per atom on average, and a compound carries its elements' errors in proportion.", "A label such as Ag1 counts that element's sites, in the structure's order.", "The formation energy is relative to fcc Ag, bcc W, O₂ molecules and F₂ molecules.", "Our list of phases has no other structure of this formula, so none was compared.", "r²SCAN puts Cu's and Ag's filled d levels too high, so such a compound's gap is typically 1 to 2 eV too narrow, and can close."], "structure": {"cell": {"a": 5.121, "b": 20.084, "c": 5.334}, "sites": [["Ag", "4c", 0, 0.0391, 0.25], ["Ag", "4c", 0, 0.7355, 0.25], ["W", "4c", 0, 0.3945, 0.25], ["O", "8d", 0.2178, 0.4489, 0.1035], ["F", "8d", 0.1973, 0.3146, 0.1029], ["F", "8d", 0.2149, 0.376, 0.5351]], "relaxed_in": "r²SCAN", "before_relaxation": {"source": "a guess, made by putting other elements into another crystal's structure, and relaxing or resizing it with learned potentials", "space_group": "Pbcn", "cell": {"a": 5.188, "b": 19.283, "c": 5.524}, "sites": [["Ag", "4c", 0, 0.0418, 0.25], ["Ag", "4c", 0, 0.7343, 0.25], ["W", "4c", 0, 0.3957, 0.25], ["O", "8d", 0.2147, 0.4519, 0.1054], ["F", "8d", 0.1895, 0.3123, 0.1033], ["F", "8d", 0.2167, 0.3766, 0.5232]]}}, "values": {"formation_energy_eV_per_atom": -2.003, "energy_above_hull_meV_per_atom": 0, "cohesive_energy_eV_per_atom": 4.55, "band_gap_eV": 2.86, "gap_is_direct": true, "least_direct_gap_eV": 2.86, "density_g_per_cm3": 6.15, "volume_Å3_per_atom": 15.24, "magnetic_order": "none", "formation_energy_with_spin_orbit_eV_per_atom": -1.994, "band_gap_with_spin_orbit_eV": 2.77, "least_direct_gap_with_spin_orbit_eV": 2.77, "dimensions_of_bonding": 3, "is_polar": false, "nearest_neighbours_Å": {"W–O": 1.75, "W–F": 1.91, "Ag–F": 2.35, "Ag–O": 2.39}, "neighbours": {"Ag1": "4 O (2 at 2.39 and 2 at 2.45 Å), 2 F at 2.52 Å and 2 Ag at 3.10 Å [AgO₄F₂ octahedron, angles 84 to 100°]", "Ag2": "6 F (2 at 2.35, 2 at 2.36 and 2 at 2.75 Å)", "W": "2 O at 1.75 Å and 4 F (2 at 1.91 and 2 at 2.05 Å) [WO₂F₄ octahedron, uneven bonds, angles 77 to 102°]", "O": "1 W at 1.75 Å and 2 Ag at 2.39 and 2.45 Å", "F1": "1 W at 2.05 Å and 2 Ag at 2.35 and 2.36 Å", "F2": "1 W at 1.91 Å and 2 Ag at 2.52 and 2.75 Å"}, "shortest_distances_of_other_pairs_Å": {"Ag–W": 3.73}, "lowest_mixture_of_other_formulas": [{"formula": "Ag3WO3F3", "space_group": "R3", "share_of_atoms": 0.556, "formation_energy_eV_per_atom": -1.651, "structure_is_from": "OQMD"}, {"formula": "AgW2O2F9", "space_group": "P2/c", "share_of_atoms": 0.389, "formation_energy_eV_per_atom": -2.577, "structure_is_by_analogy": true}, {"formula": "AgF", "space_group": "P6_3/mmc", "share_of_atoms": 0.056, "formation_energy_eV_per_atom": -1.159, "structure_is_from": "our own calculations"}], "energy_above_that_mixture_meV_per_atom": -20}, "notes_on_the_results": {"notes": ["Through its 4 O and 2 F, Ag1 shares edges with 2 Ag, and corners with 2 Ag (Ag–F–Ag 126°) and 6 W. Through its 6 F, Ag2 shares edges with 2 W, and corners with 6 Ag (Ag–F–Ag 105 to 126°) and 2 W. Through its 2 O and 4 F, W shares edges with 2 Ag, and corners with 8 Ag.", "The AgF in the mixture lies 20 meV per atom below a measured form, which is in space group Fm-3m (COD 9008598).", "The relaxed crystal is itself among the listed phases, one built by analogy with a form of Li₂WO₂F₄.", "No moments survive from a start with parallel spins.", "The band gap is direct, at Γ."]}, "run_times": {"relaxation_and_ground_state": ["The learned potential PET-MAD, first guess at the structure, which DFT may not use (36 atoms): 14 s on 4 vCPUs (AMD EPYC).", "r²SCAN single point, 2 runs (36 atoms, 18 k-points): 18 s and 26 s (spin-polarised) on 4 vCPUs (AMD EPYC).", "r²SCAN single point (36 atoms, 72 k-points): 15 s on 16 vCPUs (AMD EPYC).", "r²SCAN relaxation (36 atoms, 18 k-points, 7 steps): 16 s on 16 vCPUs (AMD EPYC).", "r²SCAN single point with band energies, 2 runs (36 atoms, 18 k-points): 14 s (bands at 22 k-points) and 22 s (bands at 62 k-points) on 16 vCPUs (AMD EPYC).", "r²SCAN+SOC single point with band energies, 2 runs (36 atoms, 18 k-points, bands at 14 k-points): 36 to 40 s each on 16 vCPUs (AMD EPYC).", "Together these used 42 vCPU-minutes."]}}